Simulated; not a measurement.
{"formula": "HfNbMo", "space_group": "Imma", "property": "optical response and colour of a metal", "method": {"name": "r²SCAN", "program": "dft", "known_error": "In our tests on 21 metals, its reflectance near 633 nm missed the measured one by 4 percentage points in the median, but by 19 to 28 in copper, TiN and AuAl₂, and in an earlier test by 38 in VN."}, "notes": ["The spectrum is that of independent particles, without local fields or spin–orbit coupling. The free electrons' damping isn't calculated, but taken as 0.1 eV. The transitions between bands are smeared by 0.1 eV, and their lifetimes, which would smooth peaks and dips, are left out.", "A reflectance is a flat surface's at normal incidence, and the colour is that of its mirror reflection in daylight. They and ε are means over polarisations. The film is free-standing and has that mean ε, and the sunlight is AM1.5G. The sphere is far smaller than the wavelength, and a value for a range is a mean over photon energy.", "The lowest plasmon is taken as the first energy at which ε₁ rises through zero with an ε₂ under 2, or under 5 if that zero is sharp. The strongest peak of energy loss can lie far higher. Over 8 eV ε₁ often grazes zero, so the plasmon can be many eV wide, and another zero could have counted. Its energy hasn't been tested against measurement."], "values": {"unscreened_plasma_energy_of_free_electrons_eV": 4.73, "least_unscreened_plasma_energy_over_polarisations_eV": 4.5, "polarisation_of_plasmon_and_onset": "along a", "lowest_plasmon_eV": 12.81, "interband_onset_eV": null, "reflectance_percent": {"450 nm": 63, "550 nm": 65, "633 nm": 62, "650 nm": 62}, "permittivity_at_633_nm": {"ε1": 2.6, "ε2": 36}, "interband_ε2": {"0.5 eV": 68, "0.75 eV": 59, "1 eV": 42, "1.25 eV": 37, "1.5 eV": 34, "2 eV": 36, "3 eV": 19, "5 eV": 9.0}, "colour_CIELAB": {"L*": 84, "a*": -3, "b*": 1, "C*": 3}, "sunlight_absorbed_by_an_opaque_piece_percent": 36, "daylight_through_a_10_nm_film_percent": 11, "width_of_hyperbolic_range_eV": 0.0, "absorption_of_a_small_sphere_in_water_um2_per_um3": {"400 to 700 nm": 9.7, "700 to 1350 nm": 3.7}, "mean_interband_ε2_from_800_to_2500_nm": 47}, "structure": {"cell": {"a": 5.348, "b": 5.528, "c": 7.633}, "sites": [["Hf", "4e", 0, 0.25, 0.6238], ["Nb", "4a", 0, 0, 0], ["Mo", "4c", 0.25, 0.25, 0.25]], "relaxed_in": "r²SCAN", "starting_structure": "a calculated one from the Alexandria database"}, "ground_state": {"method": "r²SCAN", "program": "dft", "energy_above_hull_meV_per_atom": 5, "magnetic_order": "none"}, "notes_on_the_results": {"notes": ["The free electrons' plasma energy is 4.73 eV (5.1 along a, 4.5 along b and 4.5 along c). The plasmon is given for light polarised along a, where the crystal conducts best. That polarisation's ε₁ first rises through zero at 1.33 eV, but with an ε₂ of 36 that is too damped to count as a plasmon. The lowest zero that is sharp, or has little loss, is the plasmon at 12.81 eV.", "For light polarised along a, the ε₂ of the transitions between bands is already over 1 at 0.3 eV, the lowest energy that is looked at, so no onset is given. A clear window, in which it stays under 1 just above the plasmon, is looked for only where the plasmon lies under 5 eV.", "The absorption of a small sphere of it in water has no strong, clear peak between 0.5 and 5 eV, but rises to 58 μm² per μm³ by 5 eV. The sphere's plasmon needs ε₁ near −3.5 and a small ε₂.", "From 1.04 eV to 1.33 eV, ε₁ is negative for one polarisation and positive for another, and that is the widest of several such stretches. But to count as hyperbolic it has to be larger in size than ε₂ in both, and no such range is 0.05 eV wide. Within that stretch it comes nearest at 1.19 eV, where ε is −4.3 + 40i along a, 4.2 + 40i along b and −3.4 + 38i along c."]}, "run_times": {"this_property": ["r²SCAN single point with independent-particle optics (6 atoms, 8×8×8 k-mesh, 64 empty bands, k·p interpolation between the k-points): 12 min on 4 vCPUs (AMD EPYC)."]}}